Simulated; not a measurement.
{"formula": "NaLi2(NH)(NH2)", "space_group": "Pm", "property": "spin–orbit splittings at the band edges", "method": {"name": "r²SCAN with spin–orbit coupling", "program": "dft", "known_error": "In our tests on 11 semiconductors with no atom heavier than tellurium, r²SCAN's split-off energies were typically 5% under the measured ones (in Carrier and Wei, arXiv:cond-mat/0403409), while its gaps are usually too narrow, and its spin splittings have had only one test against measurement (Sakano et al., arXiv:1205.3005)."}, "notes": ["The bands, and so the gap, were made self-consistent with spin–orbit coupling, with no atom moved.", "Coordinates of k are in the reciprocal axes of the conventional cell.", "The remaining notes are on the crystal's structure and ground state.", "The gap in r²SCAN is typically 20 to 30% too narrow, by our tests."], "values": {"r²SCAN_gap_without_the_coupling_eV": 1.66, "r²SCAN_gap_with_the_coupling_eV": 1.66, "valence_top_at": "zone-boundary point k = (0.5, 0, −0.5)", "conduction_bottom_at": "Γ", "valence_spin_splitting_meV": 0, "valence_spin_splitting_coefficient_α_eV_Å": "under 0.05", "conduction_spin_splitting_meV": 0, "conduction_spin_splitting_coefficient_α_eV_Å": "under 0.05"}, "structure": {"cell": {"a": 3.575, "b": 3.574, "c": 5.706, "beta": 101.53}, "sites": [["Na", "1a", 0, 0, 0], ["Li", "1a", 0.3164, 0, 0.6153], ["Li", "1b", 0.8224, 0.5, 0.6435], ["N", "1a", 0.771, 0, 0.4008], ["N", "1b", 0.3604, 0.5, 0.802], ["H", "1b", 0.4982, 0.5, 0.9782], ["H", "2c", 0.6322, 0.2186, 0.3053]], "relaxed_in": "r²SCAN", "starting_structure": "a calculated one, made by putting other elements into a structure from the Materials Project or the Crystallography Open Database and relaxing it with the learned potential PET-OMat"}, "ground_state": {"method": "r²SCAN", "program": "dft", "energy_above_hull_meV_per_atom": 16, "magnetic_order": "none"}, "notes_on_the_results": {"notes": ["Without the coupling, neither edge is a threefold level that lies clear of the other bands, so no split-off energy is given.", "Spins at the valence edge: the band's two branches lie within 1 meV of each other. Near the zone-boundary point k = (0.5, 0, −0.5) they have no splitting that is linear in k, or one with a coefficient under 0.05 eV Å.", "Spins at the conduction edge: the band's two branches lie within 1 meV of each other. Near Γ they have no splitting that is linear in k, or one with a coefficient under 0.05 eV Å."]}, "run_times": {"this_property": ["r²SCAN+SOC single point with band energies (8 atoms, 120 k-points, with a search for the band edges over many further k-points): 11 s on 16 vCPUs (Intel Xeon)."]}}